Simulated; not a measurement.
{"formula": "CaAuGa4", "space_group": "Cmcm", "property": "plasma frequency and Fermi velocity", "method": {"name": "r²SCAN", "program": "The DFT code and BoltzTraP2 26.3.1", "known_error": "In our tests on 28 metals, its plasma frequencies missed the measured ones by 13% in the median and were mostly too high, most of all in the magnets Fe and FeSn, at 1.7 and 2.6 times the measured."}, "notes": ["BoltzTraP2 interpolated the bands from 1112 irreducible k-points. The sums over the Fermi surface are at 300 K, without spin–orbit coupling. The plasma frequency is Drude's, unscreened. All electrons are taken to have one mean free path λ, which isn't calculated. Correlations that make electrons heavier are left out."], "values": {"plasma_frequency_eV": 4.83, "rms_fermi_velocity_1e5_m_per_s": 8.55, "resistivity_times_mean_free_path_1e-16_ohm_m2": 19.2, "lowest_plasma_frequency_eV": 4.25, "highest_plasma_frequency_eV": 5.6, "resistivity_times_mean_free_path_along_best_axis_1e-16_ohm_m2": 15.4, "resistivity_times_mean_free_path_along_worst_axis_1e-16_ohm_m2": 24.2}, "structure": {"cell": {"a": 4.317, "b": 15.527, "c": 6.864}, "sites": [["Ca", "4c", 0, 0.3717, 0.25], ["Au", "4c", 0, 0.7217, 0.25], ["Ga", "4a", 0, 0, 0], ["Ga", "4c", 0, 0.5565, 0.25], ["Ga", "8f", 0, 0.1715, 0.0509]], "relaxed_in": "r²SCAN", "starting_structure": "a calculated one from the Alexandria database"}, "ground_state": {"method": "r²SCAN", "program": "dft", "energy_above_hull_meV_per_atom": 70, "magnetic_order": "none"}, "notes_on_the_results": {"notes": ["The plasma frequency is 5.60 eV along a, 4.55 along c and 4.25 along b, with a root mean square of 4.83. On their own k-mesh, these sums have 0.23 states per eV and atom at the Fermi level.", "The resistivity times λ is 15.4 × 10⁻¹⁶ Ω m² along a, 19.9 along c and 24.2 along b, with a harmonic mean of 19.2."]}, "run_times": {"this_property": ["r²SCAN single point with band energies, 7 runs (12 atoms, 216 k-points): from 13 s (bands at 168 k-points) to 37 s (bands at 1,112 k-points) on 16 vCPUs (AMD EPYC), summing to 2.5 min.", "BoltzTraP2, band interpolation and Boltzmann transport, 4 runs (12 atoms, 7 bands): from 11 s (80 irreducible k-points) to 22 s (1,112 irreducible k-points) on 4 vCPUs (AMD EPYC), summing to 62 s.", "Together these used 43 vCPU-minutes."]}}